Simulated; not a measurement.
{"reaction": "Cr(acac)3 → Cr(acac)2 + acac", "what": "Loss of acac from tris(acetylacetonato)chromium as a radical, in the gas", "ligands": {"acac": "acetylacetonato"}, "about": "Each species is calculated as one uncharged molecule in vacuum, in its lowest form found, whatever its form in a real solid, liquid or vapour. Molecules are chosen to fill series, and some have never been made.", "series": ["Loss of acac from M(acac)3 as a radical, in the gas", "Loss of X from CrX3 as a radical, in the gas"], "method": {"program": "The DFT code, in Gaussian basis sets, with all electrons and scalar relativity (X2C).", "structures": "Shapes, conformers and spins were searched with the learned potential OrbMol-v2. The lowest few of each spin were then relaxed in PBE0-D3(BJ), which also gave the harmonic vibrations. That used x2c-TZVPPall on C and H, and the energies' basis on other atoms.", "energies": "Single points on those structures, each with a search for lower electronic states, in x2c-TZVPPall (quadruple zeta from K on) with added diffuse functions, and with no counterpoise correction. Open shells are unrestricted, and so is a singlet where that lowers it. Each species has the spin that is lowest in ωB97M-V, which is the main method. ωB97M(2) is a double hybrid. Its second-order term can fail badly for a partly filled d shell, above all in the first row.", "thermal_terms": "An ideal gas at 1 bar, of rigid rotors with PBE0-D3(BJ)'s unscaled harmonic vibrations. The entropy of modes under about 100 cm⁻¹ is damped by Grimme's formula. Only one conformer counts, so entropies and free energies of floppy molecules are rough. All the methods share these terms, and the spin–orbit shift.", "charges_and_bond_orders": "Intrinsic charges and spin populations come from the DFT code's own form of intrinsic atomic orbitals, and bond orders are Wiberg–Mayer indices in similar orbitals.", "spin_orbit_coupling": "Only degenerate radicals' first-order lowering is counted, from their PBE0 orbitals, or for a free atom from the DFT code's built-in PBE atom."}, "check_against_measurements": "This reaction counts as unchecked, as the check had too few cases like it. On 30 measured transition metals' bond enthalpies (nearly all to F, Cl or methyl, and none of them to Zr or Hf), ωB97M-V is off by a mean of 18 kJ/mol (4.8%), and passes the marks that were set beforehand.", "check_of_the_search": "Of 139 random reactions that were searched again, with 2.5 times the effort and other random starts, 0 of 263 species and 2 of 32 saddles came out over 4 kJ/mol lower. The largest fall in a barrier was 41 kJ/mol (13%). The reaction enthalpies moved by a mean of 0.1 kJ/mol (0.04%). That leaves out 1 whose repeat hadn't ended.", "products_less_reactants": {"enthalpy_at_298_K_kJ_per_mol": {"ωB97M-V": 315.0, "PBE0-D3(BJ)": 307.4, "r²SCAN-D4": 347.5, "ωB97M(2)": 333.1}, "agreement": "The 4 values agree on its sign. They span 40 kJ/mol, or 13% of ωB97M-V's.", "its_parts_kJ_per_mol": {"ωB97M-V electronic energy": 328.1, "spin–orbit shift": 0.0, "PBE0-D3(BJ) zero-point energy": -15.7, "heating to 298 K": 2.5}, "PBE0-D3(BJ)_entropy_at_298_K_J_per_mol_K": 228, "ωB97M-V_Gibbs_energy_at_1_bar_kJ_per_mol": {"298 K": 247, "500 K": 199, "700 K": 152}, "D3(BJ)_dispersion's_part_of_PBE0's_value_kJ_per_mol": 25.9}, "the_broken_bond_in_PBE0-D3(BJ)": {"ligand": "acac", "binds": "by 2 of its 2 possible donor atoms", "distances_Å": {"Cr–O": [1.967, 1.967]}, "sum_of_those_bonds'_orders": 0.79, "ligand's_intrinsic_charge_e": -0.5, "ligand's_Bader_charge_e": -0.66, "electronic_energy_to_part_the_unrelaxed_fragments_kJ_per_mol": 485, "their_relaxation_afterwards_kJ_per_mol": {"the rest": -106, "the ligand": -58}}, "repeat_with_ωB97M-V's_structures": {"reaction": {"enthalpy_at_298_K_kJ_per_mol": {"ωB97M-V": 316.4, "PBE0-D3(BJ)": 308.5, "r²SCAN-D4": 350.9, "ωB97M(2)": 336.2}, "change_from_the_first_kJ_per_mol": {"ωB97M-V electronic energy": -0.3, "zero-point energy": 2.3}}}, "ceilings_on_the_rate": {"method": "A rough ceiling, as no path was searched: the equilibrium constant, times the rate at which the two products would rejoin if every collision of hard spheres 5 Å across did so, and at most kT/h. A barrier to rejoining, a change of spin or the need to line up makes the real rate lower, perhaps by powers of ten. It's the forward rate alone, in the high-pressure limit, so a small molecule at a reactor's pressure can be far slower, and a surface far faster. The rates aren't checked against measurements, and an error of 10 kJ/mol changes one 8-fold at 300 °C. The methods share their entropies, whose error can be tenfold too, and isn't in the spread.", "200 °C": {"log10_of_the_rate_per_s": {"ωB97M-V": -13.0, "PBE0-D3(BJ)": -12.2, "r²SCAN-D4": -16.6, "ωB97M(2)": -15.0}, "spread_across_methods_in_powers_of_ten": 4.4, "in_ωB97M-V": {"set_by": "the products' parting", "ΔH_kJ_per_mol": 314, "log10_of_the_prefactor_of_exp(−ΔH/RT)_per_s": 21.6}}, "300 °C": {"log10_of_the_rate_per_s": {"ωB97M-V": -7.0, "PBE0-D3(BJ)": -6.3, "r²SCAN-D4": -9.9, "ωB97M(2)": -8.6}, "spread_across_methods_in_powers_of_ten": 3.7, "in_ωB97M-V": {"set_by": "the products' parting", "ΔH_kJ_per_mol": 313, "log10_of_the_prefactor_of_exp(−ΔH/RT)_per_s": 21.6}}, "400 °C": {"log10_of_the_rate_per_s": {"ωB97M-V": -2.7, "PBE0-D3(BJ)": -2.1, "r²SCAN-D4": -5.2, "ωB97M(2)": -4.1}, "spread_across_methods_in_powers_of_ten": 3.1, "in_ωB97M-V": {"set_by": "the products' parting", "ΔH_kJ_per_mol": 312, "log10_of_the_prefactor_of_exp(−ΔH/RT)_per_s": 21.5}}}, "species": [{"species": "Cr(acac)3", "name": "tris(acetylacetonato)chromium", "formula": "C15H21CrO6", "spin": "quartet", "⟨S²⟩_in_ωB97M-V": 3.766, "spins_tried": ["doublet", "quartet"], "starts_relaxed": {"by the learned potential": 38, "by DFT, until clearly higher": 3}, "in_PBE0-D3(BJ)": {"bonds_to_the_centre": [{"ligand": "acac", "count": 3, "binds": "by 2 of its 2 possible donor atoms", "distances_Å": {"Cr–O": [1.967, 1.967]}, "sum_of_those_bonds'_orders": 0.79, "ligand's_intrinsic_charge_e": -0.5}], "angles_degrees": {"O–Cr–O": [90, 180]}, "centre's_charge_e": {"intrinsic": 1.51, "Bader": 1.96}, "centre's_intrinsic_spin_population": 2.94, "dipole_moment_D": 0.08, "highest_filled_level_eV": -6.2, "orbital_gap_eV": 4.69, "zero_point_energy_kJ_per_mol": 895.6, "entropy_at_298_K_J_per_mol_K": 705, "strongest_harmonic_infrared_bands_[cm⁻¹,km/mol]": [[452, 221], [1449, 498], [1507, 386], [1578, 1137], [1648, 1942]], "atoms_Å": "Cr 0.000 0.000 0.000; C -3.694 -0.974 1.874; C -2.514 -0.144 1.468; O -1.657 -0.741 0.756; C -2.434 1.187 1.883; C -1.385 2.047 1.547; C -1.391 3.454 2.060; O -0.391 1.741 0.828; H -3.342 -1.863 2.400; H -4.211 -1.316 0.976; H -4.390 -0.427 2.507; H -3.231 1.576 2.499; H -0.499 3.612 2.669; H -1.328 4.143 1.215; H -2.277 3.679 2.650; C 1.202 -3.890 -1.240; C 1.074 -2.687 -0.355; O 0.398 -1.735 -0.838; C 1.683 -2.690 0.902; C 1.605 -1.629 1.808; C 2.299 -1.737 3.132; O 0.982 -0.546 1.614; H 0.205 -4.284 -1.445; H 1.816 -4.670 -0.796; H 1.631 -3.586 -2.197; H 2.243 -3.566 1.193; H 2.801 -2.693 3.263; H 3.028 -0.929 3.214; H 1.569 -1.594 3.930; C 3.214 1.749 -2.174; C 1.820 1.284 -1.882; O 1.662 0.730 -0.756; C 0.814 1.485 -2.830; C -0.519 1.109 -2.646; C -1.516 1.368 -3.733; O -0.984 0.548 -1.612; H 3.504 2.487 -1.424; H 3.899 0.905 -2.077; H 3.308 2.185 -3.166; H 1.082 1.964 -3.760; H -2.331 1.974 -3.333; H -1.949 0.417 -4.050; H -1.076 1.870 -4.592"}}, {"species": "Cr(acac)2", "name": "bis(acetylacetonato)chromium", "formula": "C10H14CrO4", "spin": "quintet", "⟨S²⟩_in_ωB97M-V": 6.009, "spins_tried": ["singlet", "triplet", "quintet"], "starts_relaxed": {"by the learned potential": 46, "by DFT, until clearly higher": 5}, "in_PBE0-D3(BJ)": {"bonds_to_the_centre": [{"ligand": "acac", "count": 2, "binds": "by 2 of its 2 possible donor atoms", "distances_Å": {"Cr–O": [1.966, 1.967]}, "sum_of_those_bonds'_orders": 0.73, "ligand's_intrinsic_charge_e": -0.59}], "angles_degrees": {"O–Cr–O": [90, 180]}, "centre's_charge_e": {"intrinsic": 1.19, "Bader": 1.49}, "centre's_intrinsic_spin_population": 3.94, "dipole_moment_D": 0.0, "highest_filled_level_eV": -5.64, "orbital_gap_eV": 4.18, "zero_point_energy_kJ_per_mol": 594.2, "entropy_at_298_K_J_per_mol_K": 559, "strongest_harmonic_infrared_bands_[cm⁻¹,km/mol]": [[1452, 330], [1474, 158], [1511, 305], [1577, 869], [1638, 1124]], "atoms_Å": "Cr 0.000 0.000 0.000; C 1.882 -1.228 -3.624; C 0.833 -1.151 -2.557; O 1.098 -0.381 -1.587; C -0.337 -1.905 -2.685; C -1.373 -1.902 -1.747; C -2.586 -2.750 -1.983; O -1.382 -1.224 -0.677; H 2.056 -0.228 -4.026; H 1.606 -1.902 -4.433; H 2.821 -1.560 -3.178; H -0.447 -2.527 -3.561; H -2.708 -3.437 -1.144; H -3.470 -2.109 -2.002; H -2.526 -3.315 -2.911; C 2.589 2.743 1.987; C 1.374 1.899 1.749; O 1.383 1.222 0.678; C 0.337 1.904 2.685; C -0.835 1.153 2.555; C -1.885 1.233 3.621; O -1.099 0.383 1.585; H 2.708 3.439 1.154; H 2.535 3.300 2.920; H 3.473 2.102 1.995; H 0.447 2.526 3.562; H -2.824 1.563 3.172; H -2.059 0.234 4.026; H -1.611 1.910 4.428"}}, {"species": "acac", "name": "the neutral radical of the acetylacetonato ligand", "formula": "C5H7O2", "smiles": "CC(=O)C=C(C)[O]", "spin": "doublet", "⟨S²⟩_in_ωB97M-V": 0.77}], "run_times": ["search over shapes, conformers and spins, with the learned potential OrbMol-v2, 3 runs (14 to 43 atoms): 49 to 594 s each on 4 vCPUs (AMD EPYC).", "PBE0-D3(BJ) relaxations and vibrations, in the DFT code (43 atoms): 2,634 s on 32 vCPUs (AMD EPYC).", "single points in four functionals, with PBE0's charges and bond orders, in the DFT code, 2 runs (43 atoms): 320 to 422 s each on 32 vCPUs (AMD EPYC).", "PBE0-D3(BJ) relaxations and vibrations, in the DFT code (29 atoms): 1,546 s on 16 vCPUs (AMD EPYC).", "single points in four functionals, with PBE0's charges and bond orders, in the DFT code, 2 runs (29 atoms): 316 to 425 s each on 16 vCPUs (AMD EPYC, Intel Xeon).", "PBE0-D3(BJ) relaxations and vibrations, in the DFT code (14 atoms): 62 s on 4 vCPUs (AMD EPYC).", "single points in four functionals, with PBE0's charges and bond orders, in the DFT code, 2 runs (14 atoms): 60 to 94 s each on 4 vCPUs (AMD EPYC).", "PBE0-D3(BJ) single points of the two unrelaxed fragments, in the DFT code (29 atoms): 32 s on 16 vCPUs (AMD EPYC).", "ωB97M-V relaxation and vibrations, in the DFT code, 2 runs (29 to 43 atoms): 1,246 to 2,222 s each on 32 vCPUs (AMD EPYC, Intel Xeon).", "ωB97M-V relaxation and vibrations, in the DFT code (14 atoms): 146 s on 8 vCPUs (AMD EPYC)."]}